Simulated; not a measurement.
{"formula": "SrRuO3", "space_group": "Pnma", "property": "dilute substitutional solute", "of": {"solute": "Nb"}, "method": {"name": "r²SCAN supercell, relaxed in a fixed cell and corrected for its strain", "program": "dft", "known_error": "In pure non-magnetic metals, plain r²SCAN missed 22 measured heats of solution by 0.13 eV on average and up to 0.5, 32 changes of volume by 0.6 Å³ and up to 3.8, with transition metals' the worst, and 18 bindings with a vacancy by 0.07 eV and up to 0.2, and all three heats at saturation were 0.3 to 0.7 eV too high; no compound was checked; no magnet was checked in this functional."}, "notes": ["One atom of Nb took the place of one of Ru or Sr or O in a ferromagnetic supercell of 80 atoms that repeats every 11.1 Å, and the atoms were relaxed in the fixed cell. Each of four unlike sites was calculated.", "No site between the atoms was calculated. Each relaxation kept its starting symmetry, so a lower form with less would have been missed. Zero-point motion and the entropy of vibrations are left out.", "An element's sites are numbered in the order in which the structure lists them.", "The remaining notes are on the crystal's structure and ground state.", "Without a U, r²SCAN can turn an insulating oxide or halide with moments into a metal.", "r²SCAN can give a metal moments that are too large, or that the real one lacks, and can choose the wrong order."], "caution": "The crystal's structure or ground state is in some doubt; see the notes after the results.", "structure": {"cell": {"a": 5.544, "b": 7.846, "c": 5.579}, "sites": [["Sr", "4c", 0.0231, 0.25, 0.4966], ["Ru", "4a", 0, 0, 0], ["O", "4c", 0.4957, 0.25, 0.5564], ["O", "8d", 0.2208, 0.5294, 0.721]], "relaxed_in": "r²SCAN", "starting_structure": "a calculated one from the Materials Project"}, "values": {"replaces": "Ru", "heat_of_solution_from_its_element_eV": -7.77, "chemical_potential_of_the_replaced_atom_for_that_heat_from_its_element_eV": -1.27, "heat_of_solution_at_saturation_eV": -0.04, "change_of_volume_Å3_per_solute_atom": 4.2}, "ground_state": {"method": "r²SCAN", "program": "dft", "energy_above_hull_meV_per_atom": 0, "magnetic_order": "ferromagnetic"}, "notes_on_the_results": {"notes": ["Its heat of solution on Ru is −7.77 eV, counted from bcc Nb (space group Im-3m), so dissolving it gives off heat. That is for the growth of the host that favours the solute most, with a chemical potential, counted from the element at 0 K, of −1.27 eV for Ru, in equilibrium with solid Sr₅Ru₄O₁₅ (structure by analogy). It would be −3.39 eV on Sr, 2.77 eV on O1 and 2.80 eV on O2, in the growth that favours each. So those differences aren't site preferences. In a growth in which the host is poorest in Ru, the Nb prefers the site of Ru to that of Sr by 4.38 eV. In a growth in which the host is poorest in Sr, the Nb prefers the site of Ru to that of Sr by 4.38 eV. In a growth in which the host is poorest in O, the Nb prefers the site of Ru to that of Sr by 4.33 eV. At saturation the heat on Ru is −0.04 eV, with chemical potentials, counted from the elements at 0 K, of −6.47 eV for Nb and 0.00 eV for Ru, in equilibrium with elemental Ru and solid Sr₅Nb₄O₁₅ from the Materials Project. With little or no cost even then, it may dissolve far beyond the dilute limit, or form a compound that isn't listed.", "Relaxing moves the nearest atoms: 6 O by 0.02 Å inwards on average. By the cell's stress and the host's bulk modulus, each atom of Nb would swell the crystal by 4.2 Å³, or 34% of a mean atom's volume. The Nb has next to no moment. It changes the crystal's net moment by −3.00 μB.", "With the Nb on O1, a check fails. Of the 35 atoms over 5.0 Å away, it moves 1 by more than the 0.5 Å that is allowed. The largest such move is O's 0.54 Å, so the supercell may be too small for it, or the crystal unstable. That bears on no value, but does on any figure above for that site or pair.", "The remaining notes are on the crystal's structure and ground state.", "The ground state leaves out spin–orbit coupling, which is strong on Ru, and can change or remove the moments, and with them the order and any gap."]}, "run_times": {"this_property": ["Choice of a supercell: 3 s on 16 vCPUs (AMD EPYC).", "r²SCAN single point (20 atoms, 576 k-points, spin-polarised): 87 s on 4 vCPUs (Intel Xeon 6975P-C).", "r²SCAN single point, 13 runs (spin-polarised): from 32 s (20 atoms, 576 k-points) to 16 min (80 atoms, 144 k-points) on 16 vCPUs (AMD EPYC), summing to 40 min.", "r²SCAN single point (80 atoms, 144 k-points, spin-polarised): 8.3 min on 32 vCPUs (AMD EPYC).", "r²SCAN relaxation in a fixed cell, 8 runs (80 atoms, 16 k-points, spin-polarised): from 81 s (4 steps) to 6.9 min (17 steps) on 16 vCPUs (AMD EPYC), summing to 24 min.", "Together these used 22 vCPU-hours.", "Its runs, timed or not, include those on the perfect crystal, but not any shared ones behind its elements' energies and its competing phases."]}}